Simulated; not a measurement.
{"formula": "UOBr2", "space_group": "Cm", "property": "one free layer's structure and bands, and the energy to peel it off the crystal", "method": {"name": "r²SCAN+rVV10, with HSE06 for the gap that is marked so", "program": "dft", "known_error": "Layers with moments or a Hubbard U are all but untested against measurement, and in our tests of r²SCAN+rVV10 on others its exfoliation energies lay within the wide scatter of measurements for three crystals and 35% under the one measurement for a fourth, the gaps of 11 monolayers were on average a fifth narrower than tunnelling spectra give on a substrate (which itself narrows them), and the ionisation energies of three dichalcogenides were within 0.15 eV of the usual values on a substrate, so that with the narrow gaps their affinities came out 0.4 to 0.6 eV too large, while wide-gap BN's ionisation energy was 1.5 eV too small. Those tests were all without HSE06."}, "notes": ["The f electrons may fill other orbitals in each run in HSE06, which isn't checked, so those gaps are less sure.", "The layer's values leave out spin–orbit coupling, which can narrow a gap by up to about 1 eV, and move its edges, where they have U states.", "The free layer keeps the order of spins that it has within the crystal, and no other was tried.", "The crystal's spins or orbitals distort it. The bulk structure given here averages that out, but the layer keeps it, and its strain and contacts are counted from the distorted crystal.", "The shortest contact between the crystal's layers is Br–Br.", "The layer was relaxed with about 14 Å of vacuum between its images, keeping its symmetry, and wasn't tested for distortions or unstable vibrations. Its cell is converged to about 0.3% by its stress, with any steps made between relaxations in fixed cells.", "The space group and the ground state are the bulk crystal's, as are the sizes of the errors in the later notes, though their warnings about the method hold for the layer too.", "The remaining notes are on the crystal's structure and ground state.", "A partly filled 5f shell has several states in r²SCAN, and a calculation can end in one that is up to 0.1 eV per atom above the lowest, with another gap and another ranking of the magnetic orders.", "The ground state's moments on uranium are the spins alone, without the orbital moments that spin–orbit coupling brings. The real moments on uranium, and their order, may be quite different, or they may vanish.", "r²SCAN puts the filled 5f levels of uranium too high and the empty ones too low, so the real gap may be much wider than r²SCAN's, as it was by 1.5 to 2 eV in our tests of three dioxides.", "The ground state's two gaps alone don't show whether spin–orbit coupling has inverted the bands.", "With spin–orbit coupling a gap in r²SCAN+rVV10 is usually too narrow, unless the bands are inverted, so it needn't be nearer the real one than the gap without.", "r²SCAN+rVV10 can choose the wrong magnetic order, or give one to a crystal that really has none."], "caution": "The crystal's structure or ground state is in some doubt; see the notes after the results.", "values": {"exfoliation_energy_meV_per_Å2": 14.9, "exfoliation_energy_meV_per_atom": 49, "layer_band_gap_eV": 0.6, "layer_band_gap_hse06_eV": 2.56, "layer_ionisation_energy_eV": 5.82, "layer_electron_affinity_eV": 5.21, "layer_magnetic_order": "ferromagnetic", "layer_net_moment_μB_per_formula_unit": 2.0, "layer_thickness_between_outermost_nuclei_Å": 4.16, "layer_strain_when_freed_percent": 0.0, "layer_spacing_in_the_crystal_Å": 7.27, "shortest_contact_between_layers_Å": 3.81}, "structure": {"free_layer": {"layer_group_in_its_standard_setting": "pb2_1m", "cell": {"a": 6.653, "b": 7.851, "gamma": 90.0}, "columns": ["element", "x", "y", "height_Å", "moment_within_its_sphere_μB"], "atoms": [["U", 0.084, 0.3734, 0.0, 1.67], ["U", 0.084, 0.8734, 0.0, 1.67], ["U", 0.584, 0.1266, 0.0, 1.67], ["U", 0.584, 0.6266, 0.0, 1.67], ["O", 0.2494, 0.1193, 0.0, -0.04], ["O", 0.2494, 0.6193, 0.0, -0.04], ["O", 0.7494, 0.3807, 0.0, -0.04], ["O", 0.7494, 0.8807, 0.0, -0.04], ["Br", 0.416, 0.3714, -2.081, -0.02], ["Br", 0.416, 0.8714, -2.081, -0.02], ["Br", 0.916, 0.1286, -2.081, -0.02], ["Br", 0.916, 0.6286, -2.081, -0.02], ["Br", 0.416, 0.3714, 2.081, -0.02], ["Br", 0.416, 0.8714, 2.081, -0.02], ["Br", 0.916, 0.1286, 2.081, -0.02], ["Br", 0.916, 0.6286, 2.081, -0.02]], "relaxed_in": "r²SCAN+rVV10"}, "bulk_crystal": {"cell": {"a": 6.653, "b": 3.926, "c": 7.605, "beta": 107.16}, "sites": [["U", "2a", 0, 0, 0], ["O", "2a", 0.3345, 0, 0], ["Br", "2a", 0.5713, 0, 0.7138], ["Br", "2a", 0.7644, 0, 0.286]], "relaxed_in": "r²SCAN+rVV10", "starting_structure": "a calculated one from the Alexandria database"}}, "ground_state": {"method": "r²SCAN+rVV10", "program": "dft", "energy_above_hull_meV_per_atom": 3, "magnetic_order": "ferromagnetic", "kind_of_order_is_decided_in_this_method": false}, "notes_on_the_results": {"notes": ["Whether the layer's gap is direct is left open, since its cell is nearly 2 copies of a smaller one.", "In HSE06, by the DFT code, at the same positions and without spin–orbit coupling, the layer's gap is 2.56 eV. The crystal's gap in HSE06 is 2.47 eV.", "The layer's gap with spin–orbit coupling isn't given. Its runs with the coupling began from free atoms, and ended 4.5 meV per atom apart, so one of them has another magnetic state or filling of the f orbitals.", "A gap from a run that may have left the layer's own state isn't given as a value.", "The cell given is the one that was calculated, with 2 times the area of its chemical cell.", "The free layer was relaxed, and its bands calculated, starting from the f orbitals that U fills in the crystal. No f orbital's occupation in the relaxed layer differs from the crystal's by more than 0.02 electrons, once any turn of the ion's bonds is allowed for. Such a filling can distort the layer slightly from the symmetry that is given. Some of the runs have a Hubbard U of 10⁻⁶ eV, which only makes the DFT code report those occupations.", "The remaining notes are on the crystal's structure and ground state.", "The magnetic order is undecided, since an order that lay near or below parallel spins in rougher runs has no final run on this structure.", "A distortion to a lower symmetry shifts atoms by up to 0.04 Å, which is averaged out in the structure that is given."]}, "run_times": {"this_property": ["r²SCAN+rVV10 single point, 8 runs (spin-polarised): from 76 s (8 atoms, 80 k-points, cell with vacuum) to 11 min (16 atoms, 100 k-points) on 16 vCPUs, summing to 49 min.", "r²SCAN+rVV10 single point (16 atoms, 100 k-points, spin-polarised): 86 s on one H100 GPU.", "r²SCAN+rVV10 relaxation in a fixed cell, 3 runs (16 atoms, 20 k-points, spin-polarised, cell with vacuum): from 5.0 min to 10 min (both of those: 3 steps) on 16 vCPUs (Intel Xeon), summing to 21 min.", "r²SCAN+rVV10 single point with band energies, 5 runs (spin-polarised, cell with vacuum): from 95 s (8 atoms, 24 k-points, bands at 23 k-points) to 8.6 min (16 atoms, 20 k-points, bands at 44 k-points) on 16 vCPUs (Intel Xeon), summing to 21 min.", "HSE06 single point with band energies, 2 runs (16 atoms, 8 k-points, bands at 3 k-points, spin-polarised, cell with vacuum): 19 to 22 min each on 32 vCPUs (Intel Xeon).", "HSE06 single point with band energies (16 atoms, 24 k-points, bands at 4 k-points, spin-polarised): 27 min on 16 vCPUs (AMD EPYC).", "PBEsol+U single point, 2 runs (16 atoms, 4 k-points, spin-polarised, cell with vacuum): 26 s to 5.0 min each on 16 vCPUs (Intel Xeon).", "PBEsol+U single point, 2 runs (16 atoms, 8 k-points, spin-polarised): 31 s to 3.8 min each on 4 vCPUs.", "PBEsol+U search for the lowest filling of the orbitals (16 atoms, 4 k-points, spin-polarised, cell with vacuum, light settings): 4.0 min on 16 vCPUs (Intel Xeon).", "PBEsol+U search for the lowest filling of the orbitals (16 atoms, 8 k-points, spin-polarised, light settings): 4.2 min on 4 vCPUs (AMD EPYC).", "PBEsol+U single point, with its SCF unconverged (16 atoms, 8 k-points, spin-polarised): 4.2 min on 4 vCPUs (Intel Xeon Platinum 8488C).", "HSE06 single point with band energies, with its SCF unconverged, 2 runs (16 atoms, 24 k-points, bands at 4 k-points, spin-polarised): 2.4 to 5.3 min each on 16 vCPUs (AMD EPYC).", "r²SCAN+rVV10+SOC single point with band energies, 2 runs (8 atoms, 24 k-points, cell with vacuum): 17 min (bands at 23 k-points) and 38 min (with a search for the band edges over many further k-points) on 16 vCPUs (Intel Xeon).", "Together these used 73 vCPU-hours and 86 s of an H100."]}}